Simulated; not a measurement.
{"series": "Guests put into the same voids of amorphous Hf₄₁Si₁₁N₄₈, in which only the guest changes", "guest": "Y", "host": "amorphous Hf₄₁Si₁₁N₄₈", "what": "One extra Y atom, put in turn into each cell's roomiest void and the roomiest that lies 4.5 Å or more from that, and the lowest way that was found out of the place in which it comes to rest. That can be the site of a host atom, which it has pushed away. These are single hops, often uphill or with neighbours moving too, and not a path across the film.", "method": "Plane-wave PAW DFT in our DFT code, in neutral cells at the host's own lattice, with a Gaussian smearing of 0.1 eV and no vibrational terms. r²SCAN relaxed the atoms to about 0.025 eV/Å, and ran climbing-image elastic bands to 0.06, at the one k-point (¼, ¼, ¼) and without the program's default test that a top has only one unstable direction. Its energies are single points with a search for lower electronic states, on a shifted 2×2×2 mesh, with a smooth cutoff centred on 510 eV, and are extrapolated to no smearing. PBEsol and RPBE have the same structures, scaled to the host's volume in that functional, with no relaxation or search of their own, so a very low barrier can come out negative. They start from r²SCAN's state, or for a foreign guest from V to Ni afresh, with a moment on it.", "search": "The learned potential PET-MAD-S 1.6 let the guest fall, up to six times, to any lower state that it found within 2 Å or behind a barrier under 0.3 eV. It then pulled it in up to 16 directions until it rested in a well 2 Å or more away, and relaxed up to six of those paths. r²SCAN ran up to four of the lowest. From r²SCAN's start, another learned potential then made bands to up to 32 points around the guest, and r²SCAN ran up to three of the lowest. Where r²SCAN met a lower start, both searches proposed again from there, for up to six rounds in all. r²SCAN's lowest band from the last start that moves the guest 1.8 Å or more is given, with any that ends in a well preferred.", "definitions": "The solution energy is the cell's with the guest, less the host's and that of an atom of the guest's element. Where the host relaxed to a lower state once the guest was taken out, that state is the reference (host_settled_by_eV). The barrier is the path's top over its start, and the top over the element is the sum of those two. Any settling of the glass along the path counts in its top and end. An element's reference is its crystal, relaxed in each functional: hexagonal close-packed Y (μB an atom: 0.7 in r²SCAN, though the real metal is no magnet). A rate is (kT/h) exp(−barrier/kT), with that prefactor assumed, for a guest that is already at the start. It ignores the hop back, and so is no rate of diffusion. Neighbours lie within 0.45 Å of the sum of the two covalent radii. Charges and volumes are Bader's, and are null where the program warned of unstable basins at or beside the guest, and for Be, whose charges proved erratic. Moments are Hirshfeld's, and in a host that is otherwise no magnet a small one on the cell alone may be an artefact. atoms_near lists those within 3.6 Å of the guest, by their x, y and z from it in Å. band is at the one k-point, and gives each image's distance of the guest from its start in Å, and its energy in eV. Of the other bands, an unfinished one was usually stopped as too high, so its top is no saddle, and one to no well ends under 0.05 eV below its top. band's_warnings are the program's own codes. estimated_change_at_a_relaxed_volume_eV comes from the pressures and the bulk modulus, and isn't included in any value.", "lab_check": "This missed its check. It rests on three loose measurements of Cu's activation energy, with a mark of 25% on average. The last probably includes the energy of solution, and our mean top over the element is 58% under it. We found no value that we could use for amorphous Ta–N, Ta–Si–N, Ti–Si–N, W–N or a carbide. In 32 scored cases in metallic glasses the same barrier was on average 53% off, and too low in all. So these single hops' barriers and rates shouldn't be taken for those of long-range diffusion. No solution energy was checked.", "known_errors": "Sites differ, so in nitrides and carbides a case's mean solution energy has a standard error of about 0.24 eV (34% of its typical size), and its mean barrier one of 0.23 eV (18%). In other hosts those are 0.16 eV (26%) and 0.18 eV (16%). A missed path leaves a barrier too high, and a missed site leaves a solution energy too high and usually its barrier too low. A settling of the glass that no run exposed counts as binding, and leaves a solution energy too low. The later rounds of the search lowered the first round's top by over 0.1 eV in 161 of 791 voids. In 5% of hops the motion across the top is chiefly the host's, so the barrier of the guest's own step may differ. In 15 cases, a search twice as hard from another seed moved 90 solution energies by a mean of 0.24 eV (31% of their mean size): 22 down and 14 up by over 0.1 eV, and at worst by 2.0. It moved 88 barriers by a mean of 0.29 eV (22% of their mean size): 22 down and 24 up by over 0.1 eV, and at worst by 2.5. It moved those 15 cases' mean barriers by a mean of 0.16 eV (12% of their mean size). Going from the one k-point to the mesh moved 1309 barriers of voids and vacancies by a mean of 0.05 eV (5% of their mean size), and a 3×3×3 mesh then moved 16 voids' barriers by a mean of 0.02 eV (1% of their mean size). VASP's r²SCAN, on the same structures, differed from 23 barriers by a mean of 0.005 eV (0.5% of their mean size). The test of a top's order left 13 voids' barriers unchanged, 12 of them in metallic glasses. Three more, in trial cells of nitrides, gave no comparison, as the repeat found a lower start. No larger cell was tried.", "the_host": {"cells": "3 periodic cells with no surface, chosen from four or five for a low energy and no strong Bragg peak, though so small a cell can be partly ordered or demixed. Learned potentials quenched them from the melt (NEP89, under 1 GPa, at about 600 K/ps; PET-MAD-S 1.6 at about 300 K/ps), with springs to keep hot anions from pairing. The learned PET-MAD-S 1.6 annealed each briefly and kept whichever of 430 or more local disturbances, swaps of unlike atoms among them, lowered it, and r²SCAN relaxed it to about zero stress. Such a glass can still settle further, and a deposited film can be more porous, less pure or crystalline.", "atoms_in_a_cell": {"Hf": 46, "N": 54, "Si": 12}, "in_r²SCAN_without_spin": {"density_g_cm3": 9.89, "one_cell's_rough_bulk_modulus_GPa": 170, "states_at_the_Fermi_level_per_eV_and_atom": 0.15, "mean_Bader_charges_e": {"Hf": 2.19, "N": -1.85, "Si": -0.09}}}, "over_the_voids": {"solution_energy_eV": {"count": 6, "mean": {"r²SCAN": -0.14, "PBEsol": -0.59, "RPBE": 0.05}, "r²SCAN's_range": [-0.5, 0.52], "r²SCAN's_standard_error": 0.16, "methods'_agreement_beyond_0.05_eV": {"on_each_member's_sign": {"agree": 2, "disagree": 3, "too_close_to_tell": 1}, "on_each_pair's_order": {"agree": 12, "disagree": 3}}}, "barrier_eV": {"count": 6, "mean": {"r²SCAN": 1.46, "PBEsol": 1.28, "RPBE": 1.3}, "r²SCAN's_standard_error": 0.21, "methods'_agreement_beyond_0.05_eV": {"on_each_member's_sign": {"agree": 6, "disagree": 0}, "on_each_pair's_order": {"agree": 10, "disagree": 4, "too_close_to_tell": 1}}}, "top_over_the_element_eV": {"count": 6, "mean": {"r²SCAN": 1.32, "PBEsol": 0.69, "RPBE": 1.35}, "r²SCAN's_standard_error": 0.22, "methods'_agreement_beyond_0.05_eV": {"on_each_member's_sign": {"agree": 5, "disagree": 1}, "on_each_pair's_order": {"agree": 12, "disagree": 1, "too_close_to_tell": 2}}}}, "voids": [{"cell": 1, "solution_energy_eV": {"r²SCAN": -0.33, "PBEsol": -1.01, "RPBE": -0.02}, "barrier_eV": {"r²SCAN": 1.11, "PBEsol": 1.35, "RPBE": 1.05}, "top_over_the_element_eV": {"r²SCAN": 0.78, "PBEsol": 0.34, "RPBE": 1.04}, "end_over_start_eV": {"r²SCAN": 0.16, "PBEsol": 0.33, "RPBE": 0.2}, "log10_of_the_hop's_rate_per_s": {"100 °C": {"r²SCAN": -2.1, "PBEsol": -5.3, "RPBE": -1.3, "spread": 4.0}, "400 °C": {"r²SCAN": 4.8, "PBEsol": 3.1, "RPBE": 5.3, "spread": 2.2}}, "in_r²SCAN": {"start's_distance_from_the_void_Å": 0.8, "at_the_start": {"neighbours": {"Hf": {"count": 9, "shortest_Å": 3.08, "mean_Å": 3.44}, "N": {"count": 6, "shortest_Å": 2.21, "mean_Å": 2.63}, "Si": {"count": 2, "shortest_Å": 2.88, "mean_Å": 3.02}}, "charge_e": 1.87, "volume_Å³": 14.0, "moment_μB": 0.0}, "host_atoms_displaced_over_1_Å_at_the_start": {"Hf": 2, "N": 1, "Si": 3}, "rise_in_the_cell's_pressure_on_insertion_GPa": 0.4, "estimated_change_at_a_relaxed_volume_eV": {"solution_energy": -0.01, "barrier": -0.09}, "at_the_top": {"neighbours": {"Hf": {"count": 9, "shortest_Å": 2.92, "mean_Å": 3.39}, "N": {"count": 5, "shortest_Å": 2.22, "mean_Å": 2.33}}, "charge_e": 1.88, "volume_Å³": 14.0, "moment_μB": 0.0}, "moving_most_across_the_top": "the guest", "at_the_end": {"neighbours": {"Hf": {"count": 10, "shortest_Å": 2.89, "mean_Å": 3.34}, "N": {"count": 5, "shortest_Å": 2.29, "mean_Å": 2.41}, "Si": {"count": 1, "shortest_Å": 3.22, "mean_Å": 3.22}}, "charge_e": 1.76, "volume_Å³": 13.6, "moment_μB": 0.0}, "jump_Å": 3.34, "neighbours_left_behind": 11, "other_atoms_that_moved_over_1_Å": ["Hf 2.3", "Si 1.4", "Si 1.1", "Hf 1.1", "N 1.0", "Hf 1.0"], "band": [[0.0, 0.0], [0.2, 0.32], [1.0, 0.99], [1.2, 0.98], [1.1, 0.53], [1.2, 0.24], [1.2, 0.5], [1.2, 0.83], [1.4, 0.68], [2.3, 1.1], [3.3, 0.15]], "other_bands'_tops_eV": ["1.41", "1.67", "1.79"], "moved_with_spin": false, "rise_in_the_cell's_pressure_from_start_to_top_GPa": 1.37}}, {"cell": 1, "doubts": ["Some of these results are doubtful; see the notes after them."], "solution_energy_eV": {"r²SCAN": -0.5, "PBEsol": -0.92, "RPBE": -0.31}, "barrier_eV": {"r²SCAN": 2.01, "PBEsol": 1.94, "RPBE": 1.85}, "top_over_the_element_eV": {"r²SCAN": 1.51, "PBEsol": 1.01, "RPBE": 1.55}, "end_over_start_eV": {"r²SCAN": 1.97, "PBEsol": 1.86, "RPBE": 1.76}, "log10_of_the_hop's_rate_per_s": {"100 °C": {"r²SCAN": -14.3, "PBEsol": -13.3, "RPBE": -12.1, "spread": 2.2}, "400 °C": {"r²SCAN": -1.9, "PBEsol": -1.4, "RPBE": -0.7, "spread": 1.2}}, "in_r²SCAN": {"start's_distance_from_the_void_Å": 0.1, "at_the_start": {"neighbours": {"Hf": {"count": 9, "shortest_Å": 3.06, "mean_Å": 3.26}, "N": {"count": 5, "shortest_Å": 2.29, "mean_Å": 2.41}, "Si": {"count": 1, "shortest_Å": 2.84, "mean_Å": 2.84}}, "charge_e": 1.8, "volume_Å³": 12.9, "moment_μB": 0.0}, "host_atoms_displaced_over_1_Å_at_the_start": {}, "rise_in_the_cell's_pressure_on_insertion_GPa": 1.92, "estimated_change_at_a_relaxed_volume_eV": {"solution_energy": -0.11, "barrier": -0.02}, "at_the_top": {"neighbours": {"Hf": {"count": 6, "shortest_Å": 2.96, "mean_Å": 3.25}, "N": {"count": 2, "shortest_Å": 2.36, "mean_Å": 2.59}, "Si": {"count": 3, "shortest_Å": 2.78, "mean_Å": 2.84}}, "charge_e": 1.52, "volume_Å³": 15.8, "moment_μB": 0.0, "atoms_near": "N -1.04 -2.07 0.46; Si -0.56 0.95 -2.55; N -2.77 0.46 -0.20; Si 0.74 2.71 -0.53; Si 2.79 -0.74 0.15; Hf 0.99 -2.49 1.26; Hf -1.87 2.34 -0.52; N 0.35 0.37 3.03; Hf -0.12 2.25 2.28; Hf -2.99 -1.56 -0.32; Hf -0.49 -2.97 -1.67; Hf 2.46 0.71 2.33; Si 1.69 1.88 -2.46; N -2.10 2.29 1.72"}, "moving_most_across_the_top": "the guest", "at_the_end": {"neighbours": {"Hf": {"count": 10, "shortest_Å": 3.15, "mean_Å": 3.62}, "N": {"count": 1, "shortest_Å": 2.94, "mean_Å": 2.94}, "Si": {"count": 4, "shortest_Å": 2.69, "mean_Å": 2.81}}, "charge_e": 1.44, "volume_Å³": 16.8, "moment_μB": 0.0}, "jump_Å": 2.91, "neighbours_left_behind": 9, "other_atoms_that_moved_over_1_Å": ["Si 2.4", "Si 1.1"], "band": [[0.0, 0.0], [0.2, 0.28], [0.4, 0.62], [0.8, 1.09], [1.2, 1.67], [1.8, 1.96], [2.3, 1.8], [2.7, 1.7], [3.0, 1.76], [2.9, 1.76], [2.9, 1.9]], "band's_warnings": ["neb_end_point"], "other_bands'_tops_eV": ["1.96", "2.72 (unfinished)", "2.78 (unfinished)", "3.03 (unfinished)", "3.11 (unfinished)", "3.66 (unfinished)"], "moved_with_spin": false, "rise_in_the_cell's_pressure_from_start_to_top_GPa": 0.16}, "notes_on_the_results": {"doubts": ["The end lies under 0.05 eV below the top, on the band or in the single points, so the guest may fall straight back."]}}, {"cell": 2, "barrier_eV": {"PBEsol": 1.81, "RPBE": 1.93}, "end_over_start_eV": {"r²SCAN": 1.85, "RPBE": 1.69}, "log10_of_the_hop's_rate_per_s": {"100 °C": {"r²SCAN": -16.9, "PBEsol": -11.6, "RPBE": -13.2, "spread": 5.3}, "400 °C": {"r²SCAN": -3.4, "PBEsol": -0.4, "RPBE": -1.3, "spread": 3.0}}, "in_r²SCAN": {"start's_distance_from_the_void_Å": 0.1, "at_the_start": {"neighbours": {"Hf": {"count": 9, "shortest_Å": 3.1, "mean_Å": 3.26}, "N": {"count": 7, "shortest_Å": 2.22, "mean_Å": 2.5}}, "charge_e": 1.95, "volume_Å³": 12.8, "moment_μB": 0.0}, "host_atoms_displaced_over_1_Å_at_the_start": {"N": 1}, "rise_in_the_cell's_pressure_on_insertion_GPa": 0.76, "estimated_change_at_a_relaxed_volume_eV": {"solution_energy": -0.02, "barrier": 0.0}, "at_the_top": {"neighbours": {"Hf": {"count": 10, "shortest_Å": 2.84, "mean_Å": 3.41}, "N": {"count": 6, "shortest_Å": 2.18, "mean_Å": 2.44}}, "charge_e": 1.95, "volume_Å³": 13.0, "moment_μB": 0.0, "cell's_moment_μB": 0.5}, "moving_most_across_the_top": "the guest", "at_the_end": {"neighbours": {"Hf": {"count": 9, "shortest_Å": 2.89, "mean_Å": 3.34}, "N": {"count": 6, "shortest_Å": 2.2, "mean_Å": 2.47}}, "charge_e": 1.85, "volume_Å³": 14.2, "moment_μB": 0.1, "cell's_moment_μB": 0.6}, "jump_Å": 2.14, "neighbours_left_behind": 7, "other_atoms_that_moved_over_1_Å": ["N 1.9"], "band": [[0.0, 0.0], [0.1, 0.27], [0.9, 1.61], [1.7, 2.18], [1.9, 2.1], [2.0, 1.88], [2.1, 1.4], [2.1, 1.77], [2.1, 1.64], [2.1, 1.85]], "band's_warnings": ["neb_end_point"], "other_bands'_tops_eV": ["4.11", "1.14 (to no well)", "2.71 (unfinished)"], "moved_with_spin": false, "rise_in_the_cell's_pressure_from_start_to_top_GPa": 0.03}}, {"cell": 2, "solution_energy_eV": {"r²SCAN": 0.52, "PBEsol": -0.16, "RPBE": 0.64}, "barrier_eV": {"r²SCAN": 1.13, "PBEsol": 1.19, "RPBE": 0.85}, "top_over_the_element_eV": {"r²SCAN": 1.65, "RPBE": 1.49}, "end_over_start_eV": {"r²SCAN": 0.46, "PBEsol": 0.6, "RPBE": 0.32}, "log10_of_the_hop's_rate_per_s": {"100 °C": {"r²SCAN": -2.3, "PBEsol": -3.2, "RPBE": 1.4, "spread": 4.6}, "400 °C": {"r²SCAN": 4.7, "PBEsol": 4.2, "RPBE": 6.8, "spread": 2.6}}, "in_r²SCAN": {"start's_distance_from_the_void_Å": 0.5, "at_the_start": {"neighbours": {"Hf": {"count": 8, "shortest_Å": 3.03, "mean_Å": 3.31}, "N": {"count": 6, "shortest_Å": 2.25, "mean_Å": 2.42}, "Si": {"count": 1, "shortest_Å": 2.92, "mean_Å": 2.92}}, "charge_e": 1.9, "volume_Å³": 13.5, "moment_μB": 0.0}, "host_atoms_displaced_over_1_Å_at_the_start": {}, "rise_in_the_cell's_pressure_on_insertion_GPa": 0.85, "estimated_change_at_a_relaxed_volume_eV": {"solution_energy": -0.02, "barrier": -0.14}, "at_the_top": {"neighbours": {"Hf": {"count": 8, "shortest_Å": 2.92, "mean_Å": 3.33}, "N": {"count": 6, "shortest_Å": 2.24, "mean_Å": 2.47}, "Si": {"count": 1, "shortest_Å": 2.68, "mean_Å": 2.68}}, "charge_e": 1.8, "volume_Å³": 13.8, "moment_μB": 0.0}, "moving_most_across_the_top": "the guest", "at_the_end": {"neighbours": {"Hf": {"count": 9, "shortest_Å": 2.96, "mean_Å": 3.48}, "N": {"count": 6, "shortest_Å": 2.23, "mean_Å": 2.46}, "Si": {"count": 2, "shortest_Å": 2.71, "mean_Å": 2.81}}, "charge_e": 1.84, "volume_Å³": 13.3, "moment_μB": 0.0, "cell's_moment_μB": 0.7}, "jump_Å": 2.03, "neighbours_left_behind": 5, "other_atoms_that_moved_over_1_Å": ["Hf 1.7", "Si 1.3", "N 1.0"], "band": [[0.0, 0.0], [0.0, 0.03], [0.3, 0.34], [1.2], [1.6, 0.81], [1.9, 0.61], [1.9, 0.81], [1.9, 0.79], [2.0, 0.76], [2.0, 0.58], [2.0, 0.4]], "other_bands'_tops_eV": ["1.38 (unfinished)", "1.83 (unfinished)", "1.83 (unfinished)", "2.23 (unfinished)"], "moved_with_spin": false, "rise_in_the_cell's_pressure_from_start_to_top_GPa": 1.45}}, {"cell": 3, "solution_energy_eV": {"r²SCAN": -0.49, "PBEsol": -0.76, "RPBE": -0.49}, "end_over_start_eV": {"PBEsol": 0.17, "RPBE": 1.09}, "log10_of_the_hop's_rate_per_s": {"100 °C": {"r²SCAN": -4.2, "PBEsol": 6.2, "RPBE": -5.3, "spread": 11.5}, "400 °C": {"r²SCAN": 3.7, "PBEsol": 9.4, "RPBE": 3.1, "spread": 6.3}}, "in_r²SCAN": {"start's_distance_from_the_void_Å": 1.2, "at_the_start": {"neighbours": {"Hf": {"count": 10, "shortest_Å": 2.99, "mean_Å": 3.51}, "N": {"count": 5, "shortest_Å": 2.3, "mean_Å": 2.47}, "Si": {"count": 2, "shortest_Å": 2.93, "mean_Å": 2.95}}, "charge_e": 1.72, "volume_Å³": 14.5, "moment_μB": 0.0}, "host_atoms_displaced_over_1_Å_at_the_start": {"Hf": 1}, "rise_in_the_cell's_pressure_on_insertion_GPa": 2.22, "estimated_change_at_a_relaxed_volume_eV": {"solution_energy": -0.13, "barrier": 0.13}, "at_the_top": {"neighbours": {"Hf": {"count": 8, "shortest_Å": 2.91, "mean_Å": 3.38}, "N": {"count": 7, "shortest_Å": 2.3, "mean_Å": 2.56}, "Si": {"count": 3, "shortest_Å": 3.08, "mean_Å": 3.19}}, "charge_e": 1.93, "volume_Å³": 13.2, "moment_μB": 0.0}, "moving_most_across_the_top": "the guest", "at_the_end": {"neighbours": {"Hf": {"count": 9, "shortest_Å": 2.79, "mean_Å": 3.4}, "N": {"count": 6, "shortest_Å": 2.33, "mean_Å": 2.38}, "Si": {"count": 2, "shortest_Å": 2.93, "mean_Å": 2.97}}, "charge_e": 1.87, "volume_Å³": 12.6, "moment_μB": 0.0}, "jump_Å": 3.64, "neighbours_left_behind": 13, "other_atoms_that_moved_over_1_Å": ["N 1.4", "Hf 1.3", "Hf 1.3", "Si 1.2"], "band": [[0.0, 0.0], [0.2, 0.04], [0.7, 0.11], [1.1, 0.23], [1.4, 0.49], [1.5, 0.53], [1.7, 0.6], [1.9, 0.36], [2.4, 0.82], [3.0, 1.15], [3.6, 0.9]], "band's_warnings": ["neb_end_point"], "other_bands'_tops_eV": ["1.18", "2.48", "1.64 (unfinished)", "2.34 (unfinished)"], "moved_with_spin": false, "rise_in_the_cell's_pressure_from_start_to_top_GPa": -1.98}}, {"cell": 3, "solution_energy_eV": {"r²SCAN": 0.07, "PBEsol": -0.3, "RPBE": 0.26}, "barrier_eV": {"PBEsol": 0.91}, "top_over_the_element_eV": {"r²SCAN": 1.09, "PBEsol": 0.6}, "end_over_start_eV": {"r²SCAN": 0.45, "PBEsol": 0.4, "RPBE": 0.26}, "log10_of_the_hop's_rate_per_s": {"100 °C": {"r²SCAN": -0.8, "PBEsol": 0.6, "RPBE": 2.5, "spread": 3.3}, "400 °C": {"r²SCAN": 5.5, "PBEsol": 6.4, "RPBE": 7.4, "spread": 1.9}}, "in_r²SCAN": {"start's_distance_from_the_void_Å": 0.4, "at_the_start": {"neighbours": {"Hf": {"count": 10, "shortest_Å": 2.83, "mean_Å": 3.4}, "N": {"count": 6, "shortest_Å": 2.21, "mean_Å": 2.54}, "Si": {"count": 2, "shortest_Å": 2.76, "mean_Å": 2.96}}, "charge_e": 1.75, "volume_Å³": 13.3, "moment_μB": 0.0}, "host_atoms_displaced_over_1_Å_at_the_start": {}, "rise_in_the_cell's_pressure_on_insertion_GPa": 1.61, "estimated_change_at_a_relaxed_volume_eV": {"solution_energy": -0.07, "barrier": -0.06}, "at_the_top": {"neighbours": {"Hf": {"count": 7, "shortest_Å": 2.84, "mean_Å": 3.31}, "N": {"count": 2, "shortest_Å": 2.18, "mean_Å": 2.25}, "Si": {"count": 3, "shortest_Å": 2.67, "mean_Å": 2.91}}, "charge_e": 1.67, "volume_Å³": 14.8, "moment_μB": 0.0}, "moving_most_across_the_top": "the guest", "at_the_end": {"neighbours": {"Hf": {"count": 10, "shortest_Å": 2.86, "mean_Å": 3.59}, "N": {"count": 4, "shortest_Å": 2.24, "mean_Å": 2.41}, "Si": {"count": 3, "shortest_Å": 2.64, "mean_Å": 2.77}}, "charge_e": 1.71, "volume_Å³": 13.7, "moment_μB": 0.0}, "jump_Å": 2.49, "neighbours_left_behind": 10, "other_atoms_that_moved_over_1_Å": [], "band": [[0.0, 0.0], [0.0, 0.05], [0.1, 0.21], [0.2, 0.32], [0.4, 0.32], [0.6, 0.4], [0.8, 0.55], [1.3, 0.83], [1.7], [2.2, 0.62], [2.5, 0.44]], "other_bands'_tops_eV": ["1.02", "1.02", "2.98 (unfinished)"], "moved_with_spin": false, "rise_in_the_cell's_pressure_from_start_to_top_GPa": 0.55}}], "run_times": ["a search for paths on the learned potential PET-MAD-S 1.6 (113 atoms): 4,414 s on 16 vCPUs (AMD EPYC).", "r²SCAN relaxations and elastic bands in our DFT code, for a guest in a void, 18 runs (113 atoms): 32 to 169 s each on one H100.", "searches for saddles and their ends with a learned potential, and not DFT, 8 runs (113 atoms): 15 to 109 s each on one shared H100.", "searches for lower electronic states, and single points in r²SCAN, PBEsol and RPBE, in our DFT code, 9 runs (112 to 113 atoms): 42 to 193 s each on one H100.", "a search for paths on the learned potential PET-MAD-S 1.6, 4 runs (113 atoms): 1,110 to 2,334 s each on 4 vCPUs (AMD EPYC, Intel Xeon).", "r²SCAN relaxation of an element's crystal in our DFT code (2 atoms): 22 s on 8 vCPUs (AMD EPYC).", "PBEsol relaxation of an element's crystal in our DFT code (2 atoms): 14 s on 8 vCPUs (AMD EPYC).", "RPBE relaxation of an element's crystal in our DFT code (2 atoms): 13 s on 8 vCPUs (AMD EPYC)."]}